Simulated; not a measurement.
{"series": "Ions by the loss of F from WSFₙ, in the gas", "what_changes": "the number of F ligands, n", "about": "These values are gathered from the members' own records, and the series may have further members that aren't given here. A pair of members is compared in the methods that have both. The methods disagree on it if two put it in opposite orders, each by more than any stated margin, and it's otherwise too close to tell if one is within that margin. Signs are counted likewise. A percentage is null where the mean size is within the margin. Agreement between methods doesn't show that they're right.", "quantities": [{"quantity": "the threshold at 0 K of dissociative attachment, with the electron on what is lost, in eV", "methods_and_checks": ["A threshold is the least energy that an electron has to bring for the parts at rest, with no barrier or resonance calculated, and a negative one means that the step gives out energy. Single points in PySCF, in a triple-zeta basis with diffuse functions (quadruple zeta for CCSD(T)), on ωB97X-D3(BJ) structures, with a shared spin–orbit shift and, unless the value is vertical, zero-point energy. A member may never have been made. Each ion has the lowest form that any start reached. Other isomers weren't searched for, and may lie lower. Thresholds of attachment aren't checked against measurements."], "members": [{"member": "e⁻ + WSF → WS + F⁻", "note": "The methods disagree on the spin of WS: the quintet is lower in PBE0-D3(BJ) and r²SCAN-D4, by up to 0.31 eV. The relaxed WS is taken as the triplet in every method. The methods disagree on the spin of WS: the singlet is lower in r²SCAN-D4, by up to 0.03 eV. The relaxed WS is taken as the triplet in every method. Its own record has more doubts.", "ωB97M-V": 2.61, "PBE0-D3(BJ)": 2.91, "r²SCAN-D4": 3.19, "B2GP-PLYP-D3(BJ)": 2.6, "CCSD(T)": 2.54}, {"member": "e⁻ + WSF2 → WSF + F⁻", "ωB97M-V": 2.78, "PBE0-D3(BJ)": 2.61, "r²SCAN-D4": 2.83, "B2GP-PLYP-D3(BJ)": 2.83, "CCSD(T)": 2.71}, {"member": "e⁻ + WSF3 → WSF2 + F⁻", "ωB97M-V": 1.5, "PBE0-D3(BJ)": 1.7, "r²SCAN-D4": 1.86, "B2GP-PLYP-D3(BJ)": 1.51, "CCSD(T)": 1.42}, {"member": "e⁻ + WSF4 → WSF3 + F⁻", "ωB97M-V": 1.98, "PBE0-D3(BJ)": 2.08, "r²SCAN-D4": 2.32, "B2GP-PLYP-D3(BJ)": 2.13, "CCSD(T)": 2.06}], "agreement": {"margin": 0.05, "all methods": {"on_each_member's_sign": {"agree": 4, "disagree": 0}, "on_each_pair's_order": {"agree": 5, "disagree": 1}}, "PBE0-D3(BJ) against ωB97M-V": {"on_each_member's_sign": {"agree": 4, "disagree": 0}, "on_each_pair's_order": {"agree": 5, "disagree": 1}, "mean_difference": 0.108, "mean_absolute_difference_as_percent_of_the_mean_size": 8.7, "mean_absolute_difference_in_changes_between_members_as_percent_of_their_mean_size": 33.8}, "r²SCAN-D4 against ωB97M-V": {"on_each_member's_sign": {"agree": 4, "disagree": 0}, "on_each_pair's_order": {"agree": 5, "disagree": 1}, "mean_difference": 0.333, "mean_absolute_difference_as_percent_of_the_mean_size": 15.0, "mean_absolute_difference_in_changes_between_members_as_percent_of_their_mean_size": 36.0}, "B2GP-PLYP-D3(BJ) against ωB97M-V": {"on_each_member's_sign": {"agree": 4, "disagree": 0}, "on_each_pair's_order": {"agree": 6, "disagree": 0}, "mean_difference": 0.05, "mean_absolute_difference_as_percent_of_the_mean_size": 2.5, "mean_absolute_difference_in_changes_between_members_as_percent_of_their_mean_size": 11.6}, "CCSD(T) against ωB97M-V": {"on_each_member's_sign": {"agree": 4, "disagree": 0}, "on_each_pair's_order": {"agree": 6, "disagree": 0}, "mean_difference": -0.035, "mean_absolute_difference_as_percent_of_the_mean_size": 3.4, "mean_absolute_difference_in_changes_between_members_as_percent_of_their_mean_size": 10.7}}}, {"quantity": "the threshold at 0 K of dissociative ionisation, in eV", "methods_and_checks": ["A threshold is the least energy that an electron has to bring for the parts at rest, with no barrier or resonance calculated, and a negative one means that the step gives out energy. Single points in PySCF, in a triple-zeta basis with diffuse functions (quadruple zeta for CCSD(T)), on ωB97X-D3(BJ) structures, with a shared spin–orbit shift and, unless the value is vertical, zero-point energy. A member may never have been made. Each ion has the lowest form that any start reached. Other isomers weren't searched for, and may lie lower. The check that follows covers only the members that are marked as within it. On 16 measured thresholds of dissociative ionisation (of halomethanes, three hydrides and three carbonyls), ωB97M-V is off by a mean of 0.25 eV (2.1%), which passes the limit of 3% that was set beforehand, as do its trends."], "members": [{"member": "e⁻ + WSF → WS⁺ + F + 2 e⁻", "note": "In the reference determinant of B2GP-PLYP-D3(BJ), WS⁺ is a mixture of spins (⟨S²⟩ is 4.07, against 3.75 for a pure quartet), which makes B2GP-PLYP-D3(BJ) less sure.", "ωB97M-V": 13.59, "PBE0-D3(BJ)": 13.43, "r²SCAN-D4": 13.63, "B2GP-PLYP-D3(BJ)": 13.47, "CCSD(T)": 13.43}, {"member": "e⁻ + WSF2 → WSF⁺ + F + 2 e⁻", "note": "In the reference determinant of B2GP-PLYP-D3(BJ), WSF⁺ is a mixture of spins (⟨S²⟩ is 2.20, against 2.00 for a pure triplet), which makes B2GP-PLYP-D3(BJ) less sure.", "ωB97M-V": 14.6, "PBE0-D3(BJ)": 14.33, "r²SCAN-D4": 14.51, "B2GP-PLYP-D3(BJ)": 14.57, "CCSD(T)": 14.52}, {"member": "e⁻ + WSF3 → WSF2⁺ + F + 2 e⁻", "note": "In the reference determinant of B2GP-PLYP-D3(BJ), WSF2⁺ is a mixture of spins (⟨S²⟩ is 0.90, against 0.75 for a pure doublet), which makes B2GP-PLYP-D3(BJ) less sure.", "ωB97M-V": 13.67, "PBE0-D3(BJ)": 13.59, "r²SCAN-D4": 13.75, "B2GP-PLYP-D3(BJ)": 13.67, "CCSD(T)": 13.55}, {"member": "e⁻ + WSF4 → WSF3⁺ + F + 2 e⁻", "ωB97M-V": 13.41, "PBE0-D3(BJ)": 13.32, "r²SCAN-D4": 13.51, "B2GP-PLYP-D3(BJ)": 13.31, "CCSD(T)": 13.36}], "agreement": {"margin": 0.05, "all methods": {"on_each_member's_sign": {"agree": 4, "disagree": 0}, "on_each_pair's_order": {"agree": 6, "disagree": 0}}, "PBE0-D3(BJ) against ωB97M-V": {"on_each_member's_sign": {"agree": 4, "disagree": 0}, "on_each_pair's_order": {"agree": 6, "disagree": 0}, "mean_difference": -0.15, "mean_absolute_difference_as_percent_of_the_mean_size": 1.1, "mean_absolute_difference_in_changes_between_members_as_percent_of_their_mean_size": 17.5}, "r²SCAN-D4 against ωB97M-V": {"on_each_member's_sign": {"agree": 4, "disagree": 0}, "on_each_pair's_order": {"agree": 6, "disagree": 0}, "mean_difference": 0.0325, "mean_absolute_difference_as_percent_of_the_mean_size": 0.6, "mean_absolute_difference_in_changes_between_members_as_percent_of_their_mean_size": 16.7}, "B2GP-PLYP-D3(BJ) against ωB97M-V": {"on_each_member's_sign": {"agree": 4, "disagree": 0}, "on_each_pair's_order": {"agree": 6, "disagree": 0}, "mean_difference": -0.0625, "mean_absolute_difference_as_percent_of_the_mean_size": 0.5, "mean_absolute_difference_in_changes_between_members_as_percent_of_their_mean_size": 11.8}, "CCSD(T) against ωB97M-V": {"on_each_member's_sign": {"agree": 4, "disagree": 0}, "on_each_pair's_order": {"agree": 6, "disagree": 0}, "mean_difference": -0.103, "mean_absolute_difference_as_percent_of_the_mean_size": 0.7, "mean_absolute_difference_in_changes_between_members_as_percent_of_their_mean_size": 10.1}}}, {"quantity": "the threshold at 0 K of dissociative attachment, with the electron on what remains, in eV", "methods_and_checks": ["A threshold is the least energy that an electron has to bring for the parts at rest, with no barrier or resonance calculated, and a negative one means that the step gives out energy. Single points in PySCF, in a triple-zeta basis with diffuse functions (quadruple zeta for CCSD(T)), on ωB97X-D3(BJ) structures, with a shared spin–orbit shift and, unless the value is vertical, zero-point energy. A member may never have been made. Each ion has the lowest form that any start reached. Other isomers weren't searched for, and may lie lower. Thresholds of attachment aren't checked against measurements."], "members": [{"member": "e⁻ + WSF → WS⁻ + F", "note": "The methods disagree on the spin of WS⁻: the sextet is lower in PBE0-D3(BJ) and r²SCAN-D4, by up to 0.14 eV. The relaxed WS⁻ is taken as the quartet in every method. The spin–orbit shift, which is only rough for a transition metal's ions, is 0.32 eV for this value. Its own record has more doubts.", "ωB97M-V": 4.35, "PBE0-D3(BJ)": 4.5, "r²SCAN-D4": 4.75, "B2GP-PLYP-D3(BJ)": 4.56, "CCSD(T)": 4.36}, {"member": "e⁻ + WSF2 → WSF⁻ + F", "note": "The methods disagree on the spin of WSF⁻: the singlet is lower in r²SCAN-D4, by up to 0.08 eV. The relaxed WSF⁻ is taken as the triplet in every method.", "ωB97M-V": 3.97, "PBE0-D3(BJ)": 4.06, "r²SCAN-D4": 4.52, "B2GP-PLYP-D3(BJ)": 4.17, "CCSD(T)": 4.03}, {"member": "e⁻ + WSF3 → WSF2⁻ + F", "ωB97M-V": 3.12, "PBE0-D3(BJ)": 3.25, "r²SCAN-D4": 3.56, "B2GP-PLYP-D3(BJ)": 3.29, "CCSD(T)": 3.11}, {"member": "e⁻ + WSF4 → WSF3⁻ + F", "ωB97M-V": 2.93, "PBE0-D3(BJ)": 3.15, "r²SCAN-D4": 3.55, "B2GP-PLYP-D3(BJ)": 3.23, "CCSD(T)": 2.98}], "agreement": {"margin": 0.05, "all methods": {"on_each_member's_sign": {"agree": 4, "disagree": 0}, "on_each_pair's_order": {"agree": 5, "disagree": 0, "too_close_to_tell": 1}}, "PBE0-D3(BJ) against ωB97M-V": {"on_each_member's_sign": {"agree": 4, "disagree": 0}, "on_each_pair's_order": {"agree": 6, "disagree": 0}, "mean_difference": 0.147, "mean_absolute_difference_as_percent_of_the_mean_size": 4.1, "mean_absolute_difference_in_changes_between_members_as_percent_of_their_mean_size": 8.0}, "r²SCAN-D4 against ωB97M-V": {"on_each_member's_sign": {"agree": 4, "disagree": 0}, "on_each_pair's_order": {"agree": 5, "disagree": 0, "too_close_to_tell": 1}, "mean_difference": 0.502, "mean_absolute_difference_as_percent_of_the_mean_size": 14.0, "mean_absolute_difference_in_changes_between_members_as_percent_of_their_mean_size": 15.1}, "B2GP-PLYP-D3(BJ) against ωB97M-V": {"on_each_member's_sign": {"agree": 4, "disagree": 0}, "on_each_pair's_order": {"agree": 6, "disagree": 0}, "mean_difference": 0.22, "mean_absolute_difference_as_percent_of_the_mean_size": 6.1, "mean_absolute_difference_in_changes_between_members_as_percent_of_their_mean_size": 7.8}, "CCSD(T) against ωB97M-V": {"on_each_member's_sign": {"agree": 4, "disagree": 0}, "on_each_pair's_order": {"agree": 6, "disagree": 0}, "mean_difference": 0.0275, "mean_absolute_difference_as_percent_of_the_mean_size": 0.9, "mean_absolute_difference_in_changes_between_members_as_percent_of_their_mean_size": 4.9}}}]}